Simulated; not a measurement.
{"formula": "YInGa2", "space_group": "P4/mmm", "property": "relaxed structure and formation energy", "method": {"name": "r²SCAN", "program": "dft", "known_error": "On alloys and other crystals with few anions or none in our tests, it missed measured formation enthalpies by 0.05 eV per atom and volumes by 1.5% on average. Its competing phases and elements may have used any of our builds. Put on one zero, their energies agreed within 0.13 meV per atom in nine of ten, but about one magnetic run in fifty ended in another state."}, "notes": ["A learned potential took the relaxation's first steps, and DFT finished it. No distortion of lower symmetry was looked for, except any that an order of spins or orbitals brings, so the crystal may be unstable against one.", "The hull is built from a list of measured and predicted phases of these elements, in the same method. Most of those were relaxed by a learned potential and then loosely by DFT, which in a few left the potential's cell as it was.", "In our tests the cohesive energies of 22 transition metals missed by 0.4 eV per atom on average, and a compound carries its elements' errors in proportion.", "The states at the Fermi level are averaged over about 0.1 eV.", "The formation energy is relative to hcp Y (ferromagnetic in r²SCAN, unlike the real metal; the moments lower that metal by about 40 meV per Y atom), tetragonal In and α-Ga.", "Our list of phases has no other structure of this formula, so none was compared."], "values": {"formation_energy_eV_per_atom": -0.511, "energy_above_hull_meV_per_atom": 69, "cohesive_energy_eV_per_atom": 3.56, "band_gap_eV": 0.0, "states_at_fermi_level_per_eV_per_atom": 0.37, "unenhanced_sommerfeld_coefficient_mJ_per_K2_per_mol_of_atoms": 0.87, "density_g_per_cm3": 6.79, "volume_Å3_per_atom": 20.98, "magnetic_order": "none", "dimensions_of_bonding": 3, "is_polar": false, "nearest_neighbours_Å": {"In–Ga": 3.07, "Y–Ga": 3.07}, "neighbours": {"Y": "8 Ga at 3.07 Å and 4 In at 3.15 Å [cuboctahedron]", "In": "8 Ga at 3.07 Å and 4 Y at 3.15 Å [cuboctahedron]", "Ga": "4 Y at 3.07 Å, 4 In at 3.07 Å and 4 Ga at 3.15 Å [cuboctahedron]"}, "lowest_mixture_of_other_formulas": [{"formula": "YGa2", "space_group": "P6/mmm", "share_of_atoms": 0.75, "formation_energy_eV_per_atom": -0.773, "structure_is_from": "the Materials Project"}, {"formula": "In", "share_of_atoms": 0.25}], "energy_above_that_mixture_meV_per_atom": 69}, "structure": {"cell": {"a": 4.453, "c": 4.233}, "sites": [["Y", "1a", 0, 0, 0], ["In", "1c", 0.5, 0.5, 0], ["Ga", "2e", 0, 0.5, 0.5]], "relaxed_in": "r²SCAN", "before_relaxation": {"source": "a calculated one from the Alexandria database", "space_group": "P4/mmm", "cell": {"a": 4.488, "c": 4.269}, "sites": [["Y", "1a", 0, 0, 0], ["In", "1c", 0.5, 0.5, 0], ["Ga", "2e", 0, 0.5, 0.5]]}}, "notes_on_the_results": {"notes": ["No lower state came from starting with parallel or opposed spins."]}, "run_times": {"relaxation_and_ground_state": ["The learned potential PET-MAD, first guess at the structure, which DFT may not use (4 atoms): 11 s on 4 vCPUs (AMD EPYC).", "r²SCAN single point, 10 runs: from 5 s (4 atoms, 360 k-points, light settings) to 11 s (8 atoms, 180 k-points, spin-polarised, light settings) on 4 vCPUs (AMD EPYC), summing to 80 s.", "r²SCAN relaxation (4 atoms, 432 k-points, 5 steps): 10 s on 4 vCPUs (AMD EPYC).", "r²SCAN relaxation (4 atoms, 2,592 k-points, 4 steps): 7 s on 16 vCPUs (AMD EPYC).", "r²SCAN single point with band energies (4 atoms, 588 k-points, bands at 249 k-points): 11 s on 4 vCPUs (AMD EPYC).", "Together these used 9.3 vCPU-minutes."]}}